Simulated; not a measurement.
{"formula": "Rb2Li2HfS4", "space_group": "C2/m", "property": "orbital make-up of the electronic states", "method": {"name": "r²SCAN, with Löwdin's projections of the states", "program": "our DFT code", "known_error": "In our tests on 61 crystals, our DFT code and VASP agreed within 0.05 eV on a centre and 1 point on a share nine times in ten, but another choice of orbitals often changes a share by 10 to 60% of itself, and typically moves a centre by 0.1 eV, or by 0.3 for an early metal's d and 0.7 for a metal's p."}, "notes": ["Our DFT code projects the states on free atoms' orbitals, made orthogonal by Löwdin's method, and our own script averages over energy, so counts and shares are approximate.", "A shell's centre is the mean energy of the middle 80% of its filled states, over all its element's atoms, and its marks are the means around their 10% and 90% points. Its count includes its share of the bonds, so a formally empty shell has one too.", "Energies are from the valence-band top, and states are counted down to −17 eV. A shell may have gaps between its marks, so its centre is a mean and needn't be a level. Weight in a distant band can pull a mark far out, and the centre too.", "The shares of the highest filled and the lowest empty state are means over any states that are degenerate with them. Those within 0.3 eV can differ, since a flatter band nearby can outweigh that state.", "The rest of the states lies in shells that aren't named, such as most elements' outer s, or in no orbital, as between the atoms. Most metals' empty p shells aren't projected on, so their neighbours' counts and shares take in part of that weight.", "These states are calculated without spin–orbit coupling, which would split Hf 5d and Rb 4p.", "The remaining notes are on the crystal's structure and ground state.", "The gap in r²SCAN is typically 20 to 30% too narrow, by our tests."], "values": {"filled_shells": {"Rb 4p": {"electrons_per_atom": 6.0, "centre_eV": -10.52, "lower_mark_eV": -11.1, "upper_mark_eV": -10.3}, "Hf 5d": {"electrons_per_atom": 2.5, "centre_eV": null, "lower_mark_eV": null, "upper_mark_eV": -1.5}, "S 3p": {"electrons_per_atom": 5.1, "centre_eV": -1.7, "lower_mark_eV": -3.1, "upper_mark_eV": -0.5}}, "shares_within_0.3_eV_of_the_valence_band_top_percent": {"S 3p": 97, "Hf 5d": 1, "the rest": 3}, "shares_within_0.3_eV_of_the_conduction_band_bottom_percent": {"Hf 5d": 76, "S 3p": 9, "the rest": 15}, "shares_of_the_highest_filled_state_percent": {"S 3p": 99, "the rest": 1}, "shares_of_the_lowest_empty_state_percent": {"Hf 5d": 77, "S 3p": 6, "the rest": 17}}, "structure": {"cell": {"a": 14.504, "b": 3.902, "c": 7.621, "beta": 109.28}, "sites": [["Rb", "4i", 0.1378, 0, 0.5607], ["Li", "4i", 0.3199, 0, 0.0172], ["Hf", "2a", 0, 0, 0], ["S", "4i", 0.1856, 0, 0.1572], ["S", "4i", 0.4847, 0, 0.217]], "relaxed_in": "r²SCAN", "starting_structure": "a calculated one from the Alexandria database"}, "ground_state": {"method": "r²SCAN", "program": "our DFT code", "energy_above_hull_meV_per_atom": 9, "magnetic_order": "none"}, "notes_on_the_results": {"notes": ["Part of Hf 5d lies far down, among the s bands, which pull its lower mark down to −10.9 eV, and can pull its centre too, which comes out at −3.29 eV, so neither is given as a value.", "The highest energy at which Rb 4p holds most of the states is −10.14 eV, and the next band begins 6.15 eV above that."]}, "run_times": {"this_property": ["Our DFT code, r²SCAN single point with density of states (9 atoms, 196 k-points, 1,800-point k-mesh for the density of states): 19 s on 16 vCPUs (AMD EPYC)."]}}